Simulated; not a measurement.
{"formula": "Sb2Se3", "space_group": "P2_1/m", "property": "dielectric response", "method": {"name": "r²SCAN perturbation theory for the field, and r²SCAN+rVV10 finite displacements for the vibrations, at 0 K", "program": "dft", "known_error": "In our tests against measurements, in r²SCAN, electronic permittivities of main-group and closed-shell compounds were typically 4% too high (65 crystals)."}, "notes": ["In our tests on crystals that have gaps under 1.5 eV and no Pb or Bi, the electronic permittivity was up to 40% off.", "The indices and the reflectance, at normal incidence, hold well below the gap and above the vibrations, and the polarisability is by Clausius and Mossotti's relation. A single permittivity is a mean over directions, and the single index and the reflectance follow from the mean electronic permittivity. The principal indices are listed lowest first, and the birefringence is their spread.", "Tensors have x along a and y in the plane of a and b, and a Born tensor is that of the atom at its site's listed position, with a row for each direction of the field. An element's sites are numbered in the structure's order.", "The listed frequencies are harmonic, at Γ and transverse, with each degenerate set given once, and a negative one is imaginary. Stability away from Γ wasn't calculated.", "The values leave out spin–orbit coupling."], "caution": "Some of these results are doubtful; see the notes after them.", "structure": {"cell": {"a": 6.317, "b": 3.997, "c": 11.278, "beta": 97.17}, "sites": [["Sb", "2e", 0.18, 0.25, 0.1252], ["Sb", "2e", 0.2367, 0.25, 0.4706], ["Se", "2e", 0.5888, 0.25, 0.3703], ["Se", "2e", 0.7721, 0.25, 0.0504], ["Se", "2e", 0.9334, 0.25, 0.7043]], "relaxed_in": "r²SCAN+rVV10", "starting_structure": "a calculated one from the Open Quantum Materials Database"}, "values": {"static_permittivity": null, "electronic_permittivity": 18.2, "ionic_permittivity": null, "refractive_index": 4.26, "principal_refractive_indices": [3.109, 4.483, 4.975], "birefringence": 1.866, "reflectance_below_the_gap": 0.384, "electronic_polarisability_Å3_per_formula_unit": 28.7, "static_permittivity_tensor": null, "electronic_permittivity_tensor": [[10.1, 0, 2.1], [0, 24.8, 0], [2.1, 0, 19.6]], "born_charges_e": [{"site": "Sb1", "mean": 5.44, "tensor": [[1.21, 0, 1.2], [0, 7.77, 0], [0.94, 0, 7.34]]}, {"site": "Sb2", "mean": 5.05, "tensor": [[3.62, 0, 0.6], [0, 7.82, 0], [2.36, 0, 3.72]]}, {"site": "Se1", "mean": -2.7, "tensor": [[-2.27, 0, -0.6], [0, -4.02, 0], [-1.77, 0, -1.82]]}, {"site": "Se2", "mean": -2.99, "tensor": [[-1.33, 0, -0.56], [0, -4.04, 0], [-1.54, 0, -3.6]]}, {"site": "Se3", "mean": -4.8, "tensor": [[-1.23, 0, -0.64], [0, -7.53, 0], [0.01, 0, -5.65]]}], "infrared_active_frequencies_cm-1": [-49, 35, 40, 58, 95, 105, 117, 134, 157, 188, 209, 218], "permittivity_that_each_adds": null, "other_optical_frequencies_cm-1": [34, 41, 62, 73, 90, 95, 104, 115, 121, 137, 149, 152, 176, 202, 208], "highest_polar_longitudinal_frequency_cm-1": 224}, "measured": ["Measured on Sb2Se3 (Pnma): electronic permittivity 13.7 (along a, 300 K, infrared reflectance).", "Measured on Sb2Se3 (Pnma): electronic permittivity 13.7 (in the basal plane).", "Measured on Sb2Se3 (Sb2S3 type, Pnma): electronic permittivity 15.1 (single crystal, along c, 300 K, infrared reflectivity).", "Measured on Sb2Se3 (orthorhombic Pbnm, Pnma): highest zone-centre phonon 213.3 cm⁻¹ (single crystal, Raman spectroscopy).", "Measured on Sb2Se3 (Pnma): refractive index 4.05 (at 1550 nm, crystalline state, ellipsometry).", "Measured on Sb2Se3 (Pnma): refractive index 4.939 (at 800 nm, crystalline state, ellipsometry).", "Measured on Sb2Se3 (amorphous): refractive index 4.013 (at 633 nm, ellipsometry)."], "ground_state": {"method": "r²SCAN+rVV10", "program": "dft", "energy_above_hull_meV_per_atom": 43, "magnetic_order": "none"}, "notes_on_the_results": {"notes": ["Light that passes straight through the layers has indices of 4.389 and 4.975, which differ by 0.586. The least direct gap is only 0.60 eV in r²SCAN, whose gaps are usually too narrow, so the electronic permittivity and the figures that follow from it may be too large. In our tests r²SCAN's ε∞ was 7% above measurement in GaAs, but 29% in Cu₂O, whose band edge has d states.", "The static permittivity is too unsure to count as a result. A vibration at Γ is imaginary, at 49i cm⁻¹, so in r²SCAN+rVV10 the crystal would distort, unless zero-point motion or heat holds it. The ions' response holds only at a minimum. Moving the atoms along the vibration at 49i cm⁻¹ would lower the space group to P2_1. From the electrons and the real vibrations alone, the static permittivity would be 25.2 along b, and from 12.9 to 113 in the plane of a and c, with a mean of 50.2.", "The lowest optical vibration's kinetic energy is 53% Se and 47% Sb, and the highest one's 55% Se and 45% Sb.", "By site, the lowest vibration's kinetic energy is 33% Se3, 25% Sb2, 22% Sb1 and 11% Se2.", "The structure's symmetry forbids piezoelectricity.", "The remaining notes are on the crystal's structure and ground state.", "The crystal's relaxation moved far from the starting structure.", "The crystal lies 43 meV per atom above another structure of this formula, a measured one (COD 1537807) in space group Pnma, whose strongest bonds, judged by their lengths, form chains.", "In r²SCAN+rVV10, a gap as narrow as this crystal's is often half the real one, or less."]}, "run_times": {"this_property": ["r²SCAN+rVV10 finite-difference Γ-point phonons with their ground state (10 atoms, 144 k-points): 2.3 min on 16 vCPUs (AMD EPYC).", "r²SCAN DFPT permittivity and Born charges with their ground state (10 atoms, 144 k-points, further k-points of its own for the field's response): 89 s on 16 vCPUs (AMD EPYC).", "Together these used 61 vCPU-minutes."]}}